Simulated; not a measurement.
{"formula": "BaSrGa2Ge2", "space_group": "P6_3/mmc", "property": "electron–phonon coupling and superconductivity", "method": {"name": "Harmonic phonons and their coupling to the electrons by linear response in r²SCAN, without spin–orbit coupling, and then the isotropic Eliashberg equations, with an assumed μ* of 0.13, the conventional value (arXiv:cond-mat/9604124), which we take at the phonons' root mean square energy", "program": "dft", "known_error": "In our tests on 39 superconductors it gave 0.3 to 5.5 times the measured transition temperature, and typically 1.3 times, on 20 its λ was typically 1.5 times the value inferred from experiment, and a few metals that hardly superconduct, or don't, got transitions of up to 12 K."}, "notes": ["The mesh of phonons stands for a supercell 13 Å wide. The electrons' smearing of 0.4 eV, with which the phonons were calculated, can hide a weak charge-density wave. For the sums over the Fermi surface, the phonons and their coupling were interpolated onto a much denser mesh.", "Our own script gets the gap at 0 K, which is Δ and not 2Δ, from the isotropic transition by Mitrović's fit, the coherence length from that gap, and the penetration depth from λ and the plasma energy, as means over directions for a crystal without defects."], "caution": "Some of these results are doubtful; see the notes after them.", "structure": {"cell": {"a": 4.284, "c": 19.925}, "sites": [["Ba", "2b", 0, 0, 0.25], ["Sr", "2a", 0, 0, 0], ["Ga", "4f", "1/3", "2/3", 0.1341], ["Ge", "4f", "1/3", "2/3", 0.6082]], "relaxed_in": "r²SCAN", "starting_structure": "a calculated one from the Open Quantum Materials Database"}, "values": {"electron_phonon_coupling_lambda": 1.11, "lambda_by_the_element_that_moves": {"Ba": 0.16, "Sr": 0.08, "Ga": 0.65, "Ge": 0.22}, "three_lowest_branches_share_of_lambda_percent": 56, "most_strongly_coupled_share_of_the_zone_that_gives_half_of_lambda_percent": 41, "superconducting_temperature_K": 6.5, "superconducting_temperature_at_other_mu_star_K": {"0.10": 7.7, "0.16": 5.5}, "superconducting_temperature_anisotropic_K": 6.6, "superconducting_temperature_by_mcmillans_formula_K": 6.5, "superconducting_temperature_by_allen_and_dynes_formula_K": 7.0, "superconducting_gap_meV": 1.1, "gap_spread_percent": 37, "london_penetration_depth_nm": 90, "coherence_length_nm": 46, "sommerfeld_coefficient_with_phonon_enhancement_mJ_per_K2_per_mol_of_formula_units": 11, "states_of_both_spins_at_fermi_level_per_eV_per_atom": 0.38, "plasma_energy_eV": 3.2, "root_mean_square_fermi_speed_1e6_m_per_s": 0.52, "coupling_weighted_logarithmic_mean_phonon_energy_meV": 7.9, "coupling_weighted_root_mean_square_phonon_energy_meV": 9.6, "lambda_times_mean_square_phonon_energy_meV2": 100, "phonon_energy_below_which_half_of_lambda_lies_meV": 6.8, "highest_phonon_energy_meV": 30}, "ground_state": {"method": "r²SCAN", "program": "dft", "energy_above_hull_meV_per_atom": 1, "magnetic_order": "none"}, "notes_on_the_results": {"notes": ["The anisotropic transition temperature is from equations that let the gap vary over the Fermi surface, and follow the density of states away from the Fermi level. At a quarter of that temperature, the middle 90% of the states at the Fermi level have gaps of 0.93 to 1.33 meV, a spread of 37% of their mean.", "With an eighth of the points on the mesh for the Fermi surface, λ comes out 2% lower, and the transition 0.2 K lower. The full mesh's density of states is within 3% of the converged one. The phonons' own mesh wasn't refined. The phonons were calculated directly at none of the wavevectors that would double the primitive cell, so an instability there could be missed."]}, "run_times": {"this_property": ["r²SCAN single point, 2 runs (12 atoms): 10 s (54 k-points) and 40 s (432 k-points) on 4 vCPUs (Intel Xeon).", "r²SCAN relaxation (12 atoms, 162 k-points, 2 steps): 16 s on 16 vCPUs (Intel Xeon).", "r²SCAN DFPT electron–phonon coupling with its ground state, Boltzmann resistivity and Eliashberg equations (12 atoms, 243 k-points, 9-point q-mesh, 4,608-point fine k- and q-mesh): 48 min on 60 vCPUs (Intel Xeon).", "Together these used 48 vCPU-hours."]}}